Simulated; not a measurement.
{"formula": "RbCu2TaS4", "space_group": "Ama2", "property": "electric field gradients and quadrupole couplings", "method": {"name": "r²SCAN", "program": "dft", "known_error": "In our tests on 74 crystals, 83 quadrupole couplings of various elements lay typically 10% from the measured ones, and within 25% four times in five, though small ones can be far off."}, "notes": ["The gradients are for atoms at rest. Vzz is the tensor's principal value of largest size. A coupling is the size of eQVzz/h, for the isotope's tabulated quadrupole moment Q (Stone, IAEA, INDC(NDS)-0833, 2021). A site's number counts its element's sites in the structure's order.", "Spin–orbit coupling is left out, which can move the gradients at and beside Ta. In our tests it moved some heavy elements' by next to nothing, and Bi's in Bi₂Se₃ by over half.", "The remaining notes are on the crystal's structure and ground state.", "r²SCAN puts Cu's and Ag's filled d levels too high, so such a compound's gap is typically 0.6 to 1.1 eV too narrow, and can close."], "caution": "Some of these results are doubtful; see the notes after them.", "values": {"sites": {"Rb": {"Vzz_1e21_V_per_m2": -1.32, "asymmetry": 0.29, "isotope": "87Rb", "quadrupole_coupling_size_MHz": 4.28, "highest_NQR_line_MHz": 2.17}, "Cu1": {"Vzz_1e21_V_per_m2": -1.37, "asymmetry": 0.85, "Vzz_axis": "at 45° to its shortest bond (to S)", "isotope": "63Cu", "quadrupole_coupling_size_MHz": 7.31, "highest_NQR_line_MHz": 4.07}, "Cu2": {"Vzz_1e21_V_per_m2": -1.89, "asymmetry": 0.36, "Vzz_axis": "at 31° to its shortest bond (to S)", "isotope": "63Cu", "quadrupole_coupling_size_MHz": 10.1, "highest_NQR_line_MHz": 5.14}, "Ta": {"Vzz_1e21_V_per_m2": -10.5, "asymmetry": 0.16, "isotope": "181Ta", "quadrupole_coupling_size_MHz": 808, "highest_NQR_line_MHz": 173}, "S1": {"Vzz_1e21_V_per_m2": 5.06, "asymmetry": 0.05, "isotope": "33S", "quadrupole_coupling_size_MHz": 8.49, "highest_NQR_line_MHz": 4.24}, "S2": {"Vzz_1e21_V_per_m2": -2.54, "asymmetry": 0.37, "isotope": "33S", "quadrupole_coupling_size_MHz": 4.27, "highest_NQR_line_MHz": 2.18}, "S3": {"Vzz_1e21_V_per_m2": 4.8, "asymmetry": 0.31, "isotope": "33S", "quadrupole_coupling_size_MHz": 8.05, "highest_NQR_line_MHz": 4.09}}}, "structure": {"cell": {"a": 7.516, "b": 18.81, "c": 5.529}, "sites": [["Rb", "4b", 0.25, 0.1804, 0], ["Cu", "4a", 0, 0, 0.272], ["Cu", "4b", 0.25, 0.3974, 0.2543], ["Ta", "4b", 0.25, 0.3916, 0.754], ["S", "4b", 0.25, 0.2963, 0.4994], ["S", "4b", 0.25, 0.4939, 0.5195], ["S", "8c", 0.0033, 0.3963, 0.9984]], "relaxed_in": "r²SCAN", "starting_structure": "a calculated one from the Open Quantum Materials Database"}, "ground_state": {"method": "r²SCAN", "program": "dft", "energy_above_hull_meV_per_atom": 0, "magnetic_order": "none"}, "notes_on_the_results": {"notes": ["By Löwdin's projections, Cu1's d orbitals hold 9.73 electrons, and dxy + dx²−y² − (dxz + dyz)/2 − dz² is +0.04, with z along the axis of Vzz; Cu2's d orbitals hold 9.73 electrons, and dxy + dx²−y² − (dxz + dyz)/2 − dz² is +0.02, with z along the axis of Vzz. These counts move charge from anions to cations, so they compare only between sites with like neighbours, and to about 0.03 electron. A positive imbalance makes Vzz more positive, but uneven p orbitals, which aren't counted, often outweigh it.", "Where the asymmetry is near 1, Vzz's sign and axis say little."]}, "run_times": {"this_property": ["r²SCAN single point with electric field gradients (16 atoms, 135 k-points): 57 s on 4 vCPUs (Intel Xeon).", "r²SCAN single point (16 atoms, 135 k-points): 93 s on 4 vCPUs (Intel Xeon).", "Together these used 10 vCPU-minutes."]}}